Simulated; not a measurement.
{"formula": "Mn8Co", "space_group": "I4/mmm", "property": "electric field gradients and quadrupole couplings", "method": {"name": "r²SCAN", "program": "dft", "known_error": "In our tests on 74 crystals, none a known magnet or with a U, 83 quadrupole couplings lay typically 10% from the measured ones, but small ones can be far off, and in four salts with nearly degenerate d orbitals Fe's Mössbauer splittings were mostly 1.6 to 3 times too large."}, "notes": ["The gradients are for atoms at rest. Vzz is the tensor's principal value of largest size. A coupling is the size of eQVzz/h, for the isotope's tabulated quadrupole moment Q (Stone, IAEA, INDC(NDS)-0833, 2021). A site's number counts its element's sites in the structure's order.", "The gradients are those of the magnetic state, whose order, uneven filling of the orbitals or slight distortion can give a site a gradient or an asymmetry that the structure's symmetry forbids. Where it makes a site's atoms differ, the largest is given. An NQR line leaves out the hyperfine field of that order, which would split it.", "The remaining notes are on the crystal's structure and ground state.", "r²SCAN puts the magnetic metals Cr, Fe and Co too low in energy beside many of their compounds, so one that has been made can seem unstable, most of all where that element is among its competing phases.", "r²SCAN can give a metal moments that are too large, or that the real one lacks, and can choose the wrong order.", "r²SCAN's large moments on Mn made several metals' volumes over 5% too large in our tests."], "caution": "Some of these results are doubtful; see the notes after them.", "values": {"sites": {"Mn1": {"Vzz_1e21_V_per_m2": -1.66, "asymmetry": 0.46, "isotope": "55Mn", "quadrupole_coupling_size_MHz": 13.2, "highest_NQR_line_MHz": 3.81}, "Mn2": {"Vzz_1e21_V_per_m2": -0.66, "asymmetry": 0.94, "isotope": "55Mn", "quadrupole_coupling_size_MHz": 5.23, "highest_NQR_line_MHz": 1.4}, "Co": {"Vzz_1e21_V_per_m2": -1.21, "asymmetry": 0.0, "Vzz_axis": "along c", "isotope": "59Co", "quadrupole_coupling_size_MHz": 12.3, "highest_NQR_line_MHz": 2.63}}}, "structure": {"cell": {"a": 9.041, "c": 3.096}, "sites": [["Mn", "8h", 0.3395, 0.3395, 0], ["Mn", "8i", 0.3294, 0, 0], ["Co", "2a", 0, 0, 0]], "relaxed_in": "r²SCAN", "starting_structure": "a calculated one from the Alexandria database"}, "ground_state": {"method": "r²SCAN", "program": "dft", "energy_above_hull_meV_per_atom": 34, "magnetic_order": "antiferromagnetic"}, "notes_on_the_results": {"notes": ["By Löwdin's projections, Co's d orbitals hold 7.86 electrons, and dxy + dx²−y² − (dxz + dyz)/2 − dz² is −0.02, with z along the axis of Vzz. These counts move charge from anions to cations, so they compare only between sites with like neighbours, and to about 0.03 electron. A positive imbalance makes Vzz more positive, but uneven p orbitals, which aren't counted, often outweigh it.", "At Mn1 and Mn2, a coarser mesh of k-points may change the gradient by up to a quarter, or by 0.04 × 10²¹ V/m² where it is small.", "Where the asymmetry is near 1, Vzz's sign and axis say little.", "The remaining notes are on the crystal's structure and ground state.", "The crystal's relaxation moved far from the starting structure."]}, "run_times": {"this_property": ["r²SCAN single point with electric field gradients, 2 runs (18 atoms, spin-polarised): 30 s (352 k-points) and 46 s (700 k-points) on 16 vCPUs (AMD EPYC).", "r²SCAN single point (18 atoms, 540 k-points, spin-polarised): 63 s on 16 vCPUs (AMD EPYC).", "Together these used 37 vCPU-minutes."]}}